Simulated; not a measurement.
{"formula": "HfNiSb", "space_group": "F-43m", "property": "Bader charges", "method": {"name": "r²SCAN, with Bader's analysis of the density", "program": "our DFT code", "known_error": "In our tests on over 100 crystals, our DFT code's and VASP's mean charges of an element differed by 0.01 e in the median, and by about 0.3 e at most, in perchlorates, where our DFT code's match a calculation with all the electrons."}, "notes": ["A Bader charge is not an oxidation state: in a salt it's usually smaller, and in an alloy it also counts how the atoms share the space.", "Our own script averages the atoms' charges, and gives any maximum of the density on a bond between two like atoms of a non-metal or metalloid to those atoms.", "Electrons between the atoms, as in an electride, count as an atom's unless the density has a maximum there.", "The values leave out spin–orbit coupling."], "structure": {"cell": {"a": 6.074}, "sites": [["Hf", "4a", 0, 0, 0], ["Ni", "4c", 0.25, 0.25, 0.25], ["Sb", "4b", 0.5, 0.5, 0.5]], "relaxed_in": "r²SCAN", "starting_structure": "a calculated one from the Alexandria database"}, "values": {"mean_charges_e": {"Hf": 1.54, "Ni": -0.88, "Sb": -0.67}, "mean_basin_volumes_Å3": {"Hf": 15.1, "Ni": 15.2, "Sb": 25.8}}, "ground_state": {"method": "r²SCAN", "program": "our DFT code", "energy_above_hull_meV_per_atom": 74, "magnetic_order": "none"}, "run_times": {"this_property": ["Our DFT code, r²SCAN single point with Bader charges (3 atoms, 16×16×16 k-mesh): 24 s on 4 vCPUs (Intel Xeon)."]}}